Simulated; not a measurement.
{"formula": "AgMgCo2F8", "space_group": "Amm2", "property": "phonon spectrum", "method": {"name": "harmonic phonons by finite displacements in r²SCAN+U", "program": "The DFT code for the forces and phonopy 4.13 for the interpolation, with our own scripts for the force constants and sums", "known_error": "In our tests of r²SCAN on magnetic insulators, mostly with a U, the highest optical frequency at Γ, without any longitudinal shift, was typically 1% from the measured one and at worst 35% (17 crystals), and the entropy, which lacks the spins' part, up to 22% too low (4)."}, "notes": ["The force constants are from frozen waves at 6 distinct wavevectors, on a superlattice that is at least 9 Å across.", "The sums over the modes are given whether or not the crystal survives to each temperature, and leave out anharmonicity, thermal expansion and the spins' part.", "An instability between the calculated wavevectors could be missed, as could a weak one to a uniform strain.", "The Debye temperature is that of a Debye spectrum with the same mean frequency, and can lie far from the usual one, which rests on the sound waves.", "Wavevectors q are in the reciprocal axes of the conventional cell.", "The remaining notes are on the crystal's structure and ground state.", "r²SCAN+U can choose the wrong magnetic order, or give one to a crystal that really has none.", "With a U, an order of the d orbitals can distort a crystal far more than it really does."], "caution": "Some of these results are doubtful; see the notes after them.", "values": {"has_imaginary_modes": false, "highest_frequency_cm-1": 532, "optical_frequencies_at_gamma_cm-1": [60, 100, 107, 125, 130, 152, 159, 165, 171, 174, 193, 204, 210, 222, 250, 256, 263, 281, 302, 313, 315, 338, 345, 362, 376, 380, 382, 412, 419, 423, 453, 467, 484], "frequencies_at_zone_boundary_cm-1": {"q = (1/2, 0, 0)": [45, 62, 62, 66, 94, 113, 133, 148, 156, 172, 190, 191, 193, 198, 199, 216, 228, 249, 251, 262, 283, 287, 292, 312, 325, 352, 364, 388, 392, 398, 410, 419, 422, 452, 488, 532], "q = (0, 1/2, 1/2)": [49, 73, 86, 112, 114, 115, 117, 135, 145, 148, 165, 172, 181, 188, 195, 208, 232, 248, 248, 268, 272, 282, 296, 320, 320, 327, 334, 348, 384, 398, 409, 428, 458, 483, 486, 500], "q = (0, 0, 1)": [55, 73, 87, 92, 93, 100, 120, 121, 143, 154, 169, 176, 182, 199, 199, 204, 208, 212, 225, 248, 294, 307, 320, 326, 352, 356, 377, 385, 392, 408, 413, 417, 453, 456, 470, 476], "q = (1/2, 0, 1)": [56, 60, 82, 121, 122, 128, 136, 143, 146, 146, 148, 153, 164, 188, 204, 234, 238, 241, 244, 277, 284, 292, 298, 305, 328, 350, 359, 392, 408, 411, 419, 422, 433, 452, 465, 487], "q = (1/2, 1/2, 1/2)": [78, 105, 107, 111, 113, 124, 131, 140, 150, 184, 186, 190, 196, 201, 208, 208, 220, 238, 249, 250, 266, 278, 284, 289, 312, 315, 335, 342, 385, 401, 419, 432, 460, 479, 484, 501]}, "dispersion_cm-1": {"(ζ, 0, 0)": {"ζ = 0": [0, 0, 0, 60, 100, 107, 125, 130, 152, 159, 165, 171, 174, 193, 204, 210, 222, 250, 256, 263, 281, 302, 313, 315, 338, 345, 362, 376, 380, 382, 412, 419, 423, 453, 467, 484], "ζ = 1/4*": [21, 30, 73, 75, 78, 102, 136, 147, 151, 169, 175, 176, 184, 201, 204, 212, 219, 230, 262, 266, 279, 296, 308, 314, 337, 343, 365, 381, 386, 391, 415, 418, 421, 452, 481, 503], "ζ = 1/2": [45, 62, 62, 66, 94, 113, 133, 148, 156, 172, 190, 191, 193, 198, 199, 216, 228, 249, 251, 262, 283, 287, 292, 312, 325, 352, 364, 388, 392, 398, 410, 419, 422, 452, 488, 532]}, "(0, ζ, 0)": {"ζ = 0": [0, 0, 0, 60, 100, 107, 125, 130, 152, 159, 165, 171, 174, 193, 204, 210, 222, 250, 256, 263, 281, 302, 313, 315, 338, 345, 362, 376, 380, 382, 412, 419, 423, 453, 467, 484], "ζ = 1/2*": [39, 58, 76, 99, 107, 114, 127, 135, 139, 155, 162, 177, 183, 198, 204, 220, 224, 231, 245, 248, 268, 296, 303, 323, 331, 340, 341, 370, 384, 387, 414, 444, 449, 468, 478, 485], "ζ = 1": [55, 73, 87, 92, 93, 100, 120, 121, 143, 154, 169, 176, 182, 199, 199, 204, 208, 212, 225, 248, 294, 307, 320, 326, 352, 356, 377, 385, 392, 408, 413, 417, 453, 456, 470, 476]}, "(0, 0, ζ)": {"ζ = 0": [0, 0, 0, 60, 100, 107, 125, 130, 152, 159, 165, 171, 174, 193, 204, 210, 222, 250, 256, 263, 281, 302, 313, 315, 338, 345, 362, 376, 380, 382, 412, 419, 423, 453, 467, 484], "ζ = 1/2*": [42, 44, 80, 96, 100, 111, 123, 141, 147, 153, 154, 154, 178, 193, 194, 211, 221, 233, 246, 259, 287, 299, 311, 325, 329, 342, 349, 381, 383, 404, 410, 418, 435, 452, 482, 501], "ζ = 1": [55, 73, 87, 92, 93, 100, 120, 121, 143, 154, 169, 176, 182, 199, 199, 204, 208, 212, 225, 248, 294, 307, 320, 326, 352, 356, 377, 385, 392, 408, 413, 417, 453, 456, 470, 476]}}, "density_of_states": {"bin_width_cm-1": 40, "percent_of_modes": [0, 5, 10, 12, 11, 12, 8, 8, 10, 6, 7, 6, 5, 0]}, "mean_frequency_cm-1": 258, "mean_frequency_by_element_cm-1": {"Ag": 143, "Mg": 336, "Co": 214, "F": 274}, "debye_temperature_of_the_mean_frequency_K": 495, "widest_gap_cm-1": 0, "zero_point_energy_meV_per_atom": 48.0, "vibrational_free_energy_meV_per_atom": {"50 K": 48, "100 K": 46, "200 K": 33, "298 K": 12, "600 K": -94, "1000 K": -292}, "vibrational_entropy_J_per_K_mol_atoms": {"50 K": 1.8, "100 K": 6.7, "200 K": 16.9, "298 K": 24.9, "600 K": 41.0, "1000 K": 53.5}, "isochoric_heat_capacity_J_per_K_mol_atoms": {"50 K": 4.0, "100 K": 10.6, "200 K": 18.5, "298 K": 21.5, "600 K": 24.0, "1000 K": 24.6}, "isochoric_specific_heat_at_298_K_J_per_g_K": 0.642, "mean_on_site_force_constant_N_per_m": {"Ag": 188, "Mg": 179, "Co": 196, "F": 101}, "rms_displacement_along_one_axis_at_298_K_Å": null, "rms_displacement_along_one_axis_at_0_K_Å": null, "rms_displacement_by_axis_at_298_K_Å": null}, "structure": {"cell": {"a": 6.513, "b": 6.692, "c": 6.7}, "sites": [["Ag", "2a", 0, 0, 0], ["Mg", "2b", 0.5, 0, 0.0021], ["Co", "4c", 0.2604, 0, 0.5017], ["F", "4c", 0.2803, 0, 0.2069], ["F", "4c", 0.2802, 0, 0.7969], ["F", "4d", 0, 0.1843, 0.5061], ["F", "4e", 0.5, 0.201, 0.5]], "relaxed_in": "r²SCAN+U (U = 2.3 eV on Co)", "starting_structure": "a calculated one from the Alexandria database"}, "ground_state": {"method": "r²SCAN+U", "program": "dft", "energy_above_hull_meV_per_atom": 43, "magnetic_order": "antiferromagnetic"}, "notes_on_the_results": {"notes": ["No Born charges could be had, so the LO–TO splitting is left out near Γ, and the top of each band of modes may be too low. So may the highest frequency, and any gap between the bands may be too wide or not be real.", "No mode is imaginary at the wavevectors that were calculated. Between them the interpolation dips to 6i cm⁻¹ in a few modes, which is probably its own error.", "The zone's boundary is listed only where a wave doubles the cell. The softest mode there has 54% of its kinetic energy on F, 31% on Co and 15% on Mg, and moves the atoms mostly along c.", "The spectrum has no gap wider than 6 cm⁻¹.", "The displacements are unsettled and may be far off, and the sums at 50 to 200 K are less sure than the rest, since they rest on the longest waves, which the interpolation makes too soft.", "The forces are those of its calculated antiferromagnetic order at 0 K.", "Its d or f orbitals are ordered, and how its modes split depends on which of their states the search found.", "The dispersion's lines are in the reciprocal axes of the conventional cell, and run from Γ up to the wave that doubles the primitive cell. A point with * is interpolated, which is least sure for the lowest branches, and can make a real mode imaginary. On a superlattice under 10 Å across, a low mode with * can be off by half or more, as one was in our test of HfVGe. Here the interpolation may well make the lowest modes too soft. Without the LO–TO splitting, its longitudinal modes may be too low at ζ = 0, and any interpolated point is less sure.", "The remaining notes are on the crystal's structure and ground state.", "The crystal's structure is within 0.1 Å of space group Cmmm.", "The crystal's relaxation began in space group Cmmm with 12 atoms in the primitive cell, and didn't keep that symmetry.", "The crystal has moments on Ag, which has no U, and in our tests on such compounds the gap in r²SCAN+U was typically a third of HSE06's."]}, "run_times": {"this_property": ["r²SCAN+U single point, 98 runs (spin-polarised): from 28 s (24 atoms, 6×6×6 k-mesh) to 7.4 min (48 atoms, 108 k-points) on 16 vCPUs, summing to 5.6 h.", "PBEsol+U single point, 4 runs (24 atoms, spin-polarised): from 9 s to 28 s (both of those: 16 k-points, light settings) on 4 vCPUs (Intel Xeon), summing to 88 s.", "PBEsol+U single point (24 atoms, 128 k-points, spin-polarised): 30 s on 16 vCPUs (Intel Xeon).", "PBEsol+U search for the lowest filling of the orbitals, 2 runs (24 atoms, 16 k-points, spin-polarised, light settings): 31 s to 6.7 min each on 4 vCPUs (Intel Xeon).", "PBEsol+U relaxation, 2 runs (24 atoms, spin-polarised): 25 s (72 k-points, 7 steps) and 29 s (128 k-points, 2 steps) on 16 vCPUs (Intel Xeon).", "PBEsol+U single point with band energies, 2 runs (24 atoms, 128 k-points, spin-polarised): 31 s (bands at 18 k-points) and 57 s (bands at 95 k-points) on 16 vCPUs (Intel Xeon).", "phonopy, phonon spectrum and thermal properties from given force constants (12 atoms): 2 s on 4 vCPUs (Intel Xeon).", "phonopy, phonon density of states from given force constants (12 atoms): 2 s on 4 vCPUs (Intel Xeon).", "phonopy, phonon dispersion from given force constants (12 atoms): 2 s on 4 vCPUs (Intel Xeon).", "Together these used 91 vCPU-hours."]}}